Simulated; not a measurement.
{"formula": "K2AgSbS4", "space_group": "Pnn2", "property": "point defect", "of": {"defect": "Si on Sb's site"}, "method": {"name": "r²SCAN+rVV10 supercell at one k-point, searched from several starting structures in PBEsol, corrected for its size, and set against HSE06's band edges", "program": "VASP 6.6.1, with our DFT code for the band edges and the permittivity, and pydefect 0.10.1 for the correction", "known_error": "Twenty-four acceptors' levels were 0.26 eV from measured ones on average, and mostly too deep, and localised holes were up to 0.8 eV too deep; formation energies were 0.5 eV off for Schottky and Frenkel pairs, nearly all in halides, and a like calculation of neutral oxygen vacancies was 0.8 eV off."}, "notes": ["Charges from +1 to −1 were calculated, in a supercell of 64 atoms whose images lie 12.9 Å apart. There, at one mean-value k-point, away from Γ, VASP relaxed nine defect structures with PBEsol, and then, with r²SCAN+rVV10, the best at each charge that the defect held. A relaxation stops, often at its first step in the second functional, once it is predicted to gain under 4 meV more in the first or 8 meV in the second, and that gain is counted. One that runs out of steps may have up to 50 meV left. The size correction (after Kumagai and Oba) uses a static permittivity of 8.4 to 8.9 by axis.", "Only the nearest neighbours are listed, so longer bonds may be left out.", "The remaining notes are on the crystal's structure and ground state.", "r²SCAN+rVV10 puts Cu's and Ag's filled d levels too high, so such a compound's gap is typically 0.6 to 1.1 eV too narrow, and can close."], "caution": "Some of these results are doubtful; see the notes after them.", "structure": {"cell": {"a": 10.212, "b": 10.494, "c": 7.852}, "sites": [["K", "2a", 0, 0, 0], ["K", "2b", 0, 0.5, 0.3376], ["K", "4c", 0.2548, 0.2291, 0.4994], ["Ag", "2a", 0, 0, 0.5125], ["Ag", "2b", 0, 0.5, 0.7968], ["Sb", "4c", 0.2281, 0.7742, 0.5001], ["S", "4c", 0.0449, 0.7974, 0.3196], ["S", "4c", 0.075, 0.2783, 0.8438], ["S", "4c", 0.2145, 0.9486, 0.6881], ["S", "4c", 0.2182, 0.577, 0.64]], "relaxed_in": "r²SCAN+rVV10", "starting_structure": "a measured one from the Crystallography Open Database"}, "values": {"host_band_gap_eV": 2.2, "stable_charges": [0, -1], "further_charges_may_be_stable": true, "transition_levels": [{"charges": "0/-1", "above_valence_band_eV": 0.76, "below_conduction_band_eV": 1.44, "kind": "hole localised at the defect"}], "formation_energy_with_fermi_level_at_valence_band_top_eV": {"+1": 1.11, "0": 0.51, "-1": 1.27}, "formation_energy_with_fermi_level_in_mid_gap_eV": 0.17, "growth_for_these_energies": {"favours_the_defect": "most", "chemical_potentials_from_elements_at_0_K_eV": {"Si": -2.72, "Sb": -0.84}, "in_equilibrium_with": ["solid AgS₂ (structure by analogy)", "solid KAg₅S₃ from the Materials Project", "solid KSbS₂ from the Materials Project", "solid K₃SbS₄ from the Materials Project", "solid Ag₈SiS₆ from the Materials Project"]}, "unpaired_electrons": {"0": 1, "-1": 0}, "capture_of_a_carrier": {"charge_before": 0, "captures": "electron", "zero_phonon_line_eV": 1.44, "relaxation_energy_eV": 0.49, "mean_phonon_energy_meV": 37, "huang_rhys_factor": 13.2, "classical_barrier_to_nonradiative_capture_eV": 0.47, "emission_peak_if_radiative_eV": 0.95, "emission_width_at_300_K_eV": 0.4}}, "ground_state": {"method": "r²SCAN+rVV10", "program": "our DFT code", "energy_above_hull_meV_per_atom": 2, "magnetic_order": "none"}, "notes_on_the_results": {"notes": ["Aligned by the mean electrostatic potential, HSE06's valence-band top lies 0.42 eV below r²SCAN+rVV10's, and its conduction-band bottom 0.27 eV above r²SCAN+rVV10's, whose gap is 1.51 eV with the supercell's settings. These values leave out spin–orbit coupling, which hardly changes the ground state's gap. Unless it is said below, a deep level stays put while those edges move, so its depth changes by that edge's shift.", "At the level (0/−1) the hole is localised on and around one Ag (one with 4 S neighbours). Its energy is taken from the orbital that it empties, in the distorted cell with that orbital filled, since r²SCAN would spread it out, and moves with the valence-band top from r²SCAN to HSE06. It isn't known whether the defect can turn positive, since no starting structure put a second hole into the first one's distortion.", "At a charge of −1, it has 4 S at 2.15 Å, where Sb had 4 S at 2.35 Å. At a charge of 0 the defect has the localised hole. 38% of its orbital is on one Ag, with 46% in all on two S nearby. The Ag's 4 bonds to S, of 2.59 to 2.68 Å, shorten by between 0.04 and 0.13 Å.", "At a charge of +1 it or the atoms near it can rearrange, but the best such structure that was found misses being stable by 0.60 eV where it comes nearest: it has 4 S at 2.06 to 2.16 Å, where Sb had 4 S at 2.35 Å, and lies 0.6 Å off the site, and 2 S atoms have moved 0.8 to 0.9 Å towards the defect's site, and two S have formed a bond of 2.18 Å.", "These energies put the crystal 2 meV per atom above its competing phases of other formulas, which is within the functional's error, so it is taken as level with them, which narrows the chemical potentials' range or fixes them.", "At a charge of 0 the defect can capture an electron from the conduction-band bottom, which frees 1.44 eV. The atoms then move, by 2.5 amu^½ Å in mass-weighted distance, and give 0.49 eV to phonons, so the emission peaks at 0.95 eV. Of that relaxation, 0.16 eV is the correction for the cell's size, mostly for the ions' polarisation beyond it. The motion and its forces are only those within the cell. By the forces that set off that motion, the phonons' mean energy is 37 meV, and so the Huang–Rhys factor is 13. That makes the band 0.32 eV wide at half its height in the cold, and 0.40 eV at 300 K. The two states' parabolas cross 0.47 eV up, which is the classical barrier to capture without light. Any error in HSE06's gap passes into these energies. Stiff modes rule the phonons' mean energy, so the Huang–Rhys factor is a lower bound. The electron is taken from its band's edge, though by this method it first traps itself in this crystal, by 0.42 eV, which would lower the zero-phonon line by as much. In our tests in GaN, this method's emission peaks were 0.15 to 0.9 eV too low.", "Whether the perfect crystal traps a hole as deeply isn't known.", "With the Fermi level less than 0.93 eV below the conduction-band bottom its energy is below zero, so it would form until it had pushed the Fermi level back."]}, "run_times": {"this_property": ["Our DFT code, r²SCAN single point (32 atoms, 3×3×3 k-mesh): 34 s on 4 vCPUs (AMD EPYC).", "Our DFT code, r²SCAN single point (32 atoms, 54 k-points): 22 s on 16 vCPUs (AMD EPYC).", "Our DFT code, r²SCAN single point with band energies, 3 runs (32 atoms): from 17 s (36 k-points, bands at 4 k-points) to 43 s (3×3×3 k-mesh, bands at 47 k-points) on 16 vCPUs, summing to 85 s.", "Our DFT code, HSE06 single point with band energies (32 atoms, 12 k-points, bands at 2 k-points): 3.9 min on 32 vCPUs (Intel Xeon).", "Our DFT code, r²SCAN DFPT Γ-point phonons, permittivity and Born charges with their ground state (32 atoms, 24 k-points, further k-points of its own for the field's response): 3.7 min on 16 vCPUs (AMD EPYC).", "pydefect, finite-size charge corrections, 16 runs: 2 to 3 s each on 4 vCPUs (Intel Xeon), summing to 34 s.", "Its runs, timed or not, include those on the perfect crystal, and any on an element, but not those behind its hull of competing phases."]}}